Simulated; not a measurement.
{"formula": "RbNa2BO3", "space_group": "Pmmn", "property": "electric field gradients and quadrupole couplings", "method": {"name": "r²SCAN", "program": "dft", "known_error": "In our tests on 74 crystals, 83 quadrupole couplings of various elements lay typically 10% from the measured ones, and within 25% four times in five, though small ones can be far off."}, "notes": ["The gradients are for atoms at rest. Vzz is the tensor's principal value of largest size. A coupling is the size of eQVzz/h, for the isotope's tabulated quadrupole moment Q (Stone, IAEA, INDC(NDS)-0833, 2021). A site's number counts its element's sites in the structure's order.", "The remaining notes are on the crystal's structure and ground state.", "The gap in r²SCAN is typically 20 to 30% too narrow, by our tests."], "values": {"sites": {"Rb": {"Vzz_1e21_V_per_m2": -8.9, "asymmetry": 0.02, "isotope": "87Rb", "quadrupole_coupling_size_MHz": 28.7, "highest_NQR_line_MHz": 14.4}, "Na": {"Vzz_1e21_V_per_m2": 0.83, "asymmetry": 0.61, "isotope": "23Na", "quadrupole_coupling_size_MHz": 2.09, "highest_NQR_line_MHz": 1.11}, "B": {"Vzz_1e21_V_per_m2": 2.65, "asymmetry": 0.09, "Vzz_axis": "along b", "isotope": "11B", "quadrupole_coupling_size_MHz": 2.6, "highest_NQR_line_MHz": 1.3}, "O1": {"Vzz_1e21_V_per_m2": -7.15, "asymmetry": 0.46, "isotope": "17O", "quadrupole_coupling_size_MHz": 4.42, "highest_NQR_line_MHz": 1.28}, "O2": {"Vzz_1e21_V_per_m2": -6.81, "asymmetry": 0.49, "isotope": "17O", "quadrupole_coupling_size_MHz": 4.21, "highest_NQR_line_MHz": 1.21}}}, "structure": {"origin_choice": 2, "cell": {"a": 5.668, "b": 6.084, "c": 5.526}, "sites": [["Rb", "2a", 0.25, 0.25, 0.1104], ["Na", "4e", 0.25, 0.5187, 0.6343], ["B", "2b", 0.25, 0.75, 0.2133], ["O", "2b", 0.25, 0.75, 0.9639], ["O", "4f", 0.5398, 0.25, 0.655]], "relaxed_in": "r²SCAN", "starting_structure": "a measured one from the Crystallography Open Database"}, "ground_state": {"method": "r²SCAN", "program": "dft", "energy_above_hull_meV_per_atom": 0, "magnetic_order": "none"}, "notes_on_the_results": {"notes": ["By Löwdin's projections, B's p orbital along the axis of Vzz holds 0.64 electrons, and the two across it 0.66 each on average. These counts move charge from anions to cations, so they compare only between sites with like neighbours, and to about 0.03 electron. In our tests an imbalance of under 0.2 electron followed the gradient poorly."]}, "run_times": {"this_property": ["r²SCAN single point with electric field gradients (14 atoms, 200 k-points): 10 s on 4 vCPUs (AMD EPYC).", "r²SCAN single point (14 atoms, 200 k-points): 16 s on 4 vCPUs (AMD EPYC).", "Together these used 1.7 vCPU-minutes."]}}